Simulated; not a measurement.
{"formula": "SrZnPdF6", "space_group": "P312", "property": "refractive index and optical absorption", "method": {"name": "r²SCAN by independent particles, moved to HSE06's gap, without excitons, local fields, phonons or spin–orbit coupling", "program": "dft", "known_error": "We have no test on magnets, and in our tests on 54 other crystals with direct gaps over 1.2 eV, it missed the refractive index measured below the gap by 3% on average."}, "notes": ["In a magnet one shift for all transitions is crude, and those within an ion's own shell, which colour many such crystals, are missing.", "The onsets share the error of HSE06's gap. In our one test on a magnet of a 4d or 5d metal HSE06's gap was about 2 eV wider than the measured one, and in 44 magnetic insulators of 3d metals it missed by 0.7 eV on average.", "The remaining notes are on the crystal's structure and ground state.", "r²SCAN can choose the wrong magnetic order, or give one to a crystal that really has none."], "caution": "The crystal's structure or ground state is in some doubt; see the notes after the results.", "values": {"refractive_index_at_long_wavelengths": 1.51, "electronic_permittivity": 2.29, "refractive_index_at_589_nm": 1.53, "refractive_index_at_589_nm_by_polarisation": {"across c": 1.54, "along c": 1.51}, "birefringence_at_long_wavelengths": 0.026, "birefringence_at_589_nm": 0.028, "abbe_number": 60, "onset_of_direct_absorption_at_1_per_μm_eV": 4.73, "onset_above_band_gap_eV": 0.58, "onset_of_direct_absorption_at_10_per_μm_eV": 5.96, "direct_absorption_at_589_nm_per_μm": 0, "efficiency_of_an_ideal_solar_cell_0.5_μm_thick_by_direct_absorption_percent": 0.0}, "structure": {"cell": {"a": 5.49, "c": 5.186}, "sites": [["Sr", "1a", 0, 0, 0], ["Zn", "1d", "1/3", "2/3", 0.5], ["Pd", "1f", "2/3", "1/3", 0.5], ["F", "6l", 0.0196, 0.3649, 0.7186]], "relaxed_in": "r²SCAN", "starting_structure": "a calculated one from the Alexandria database"}, "ground_state": {"method": "r²SCAN", "program": "dft", "energy_above_hull_meV_per_atom": 42, "magnetic_order": "ferromagnetic", "kind_of_order_is_decided_in_this_method": false}, "notes_on_the_results": {"notes": ["Every transition is moved up by 1.87 eV, which makes the least direct gap 4.66 eV, as in HSE06. The band gap in HSE06 is 4.16 eV, and without a phonon or the flip of a spin nothing is absorbed between the two.", "The transition across r²SCAN's least direct gap, at L, is forbidden or nearly so: its Kane energy 2|p|²/m is under 0.01 eV. The first transition at that point whose mean Kane energy is 1 eV or more lies 2.84 eV higher.", "The polarisations' onsets lie close together: their spread, from where one reaches 1 per μm to where all do, is 0.01 eV.", "Up to 12 eV, the mean ε₂, smoothed, has peaks of 0.30 at 5.9 eV, 3.6 at 7.5 eV, 0.86 at 9.2 eV and 1.3 at 11.3 eV.", "The remaining notes are on the crystal's structure and ground state.", "The magnetic order is undecided, since the lowest states are too close to rank with confidence.", "The gap depends on the order: in r²SCAN and on the same k-points, another state, with opposed spins and no net moment, has a gap that is 0.07 eV wider.", "Without a U, the gap in r²SCAN of a compound with moments on an open d shell can be several times too narrow."]}, "run_times": {"this_property": ["HSE06 single point with band energies (9 atoms, 4×4×4 k-mesh, bands at 4 k-points, spin-polarised): 37 s on 16 vCPUs (AMD EPYC).", "r²SCAN single point with independent-particle optics, 2 runs (9 atoms, 392 k-points, spin-polarised): 1.7 min (1 k-point for the optics, 26 empty bands) and 9.1 min (39 empty bands) on 4 vCPUs (AMD EPYC).", "Together these used 53 vCPU-minutes."]}}